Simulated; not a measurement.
{"series": "Responses to fields and strains: ZrO2 with 1 Zn on cation sites and 1 anion vacancy, in a cell of 32 formula units, as a (111) film", "what_changes": "the strain", "about": "These values are gathered from the members' own records, and the series may have further members that aren't given here. A pair of members is compared in the methods that have both. The methods disagree on it if two put it in opposite orders, each by more than any stated margin, and it's otherwise too close to tell if one is within that margin. Signs are counted likewise. A percentage is null where the mean size is within the margin. Agreement between methods doesn't show that they're right.", "quantities": [{"quantity": "the polar phase's static permittivity normal to the film", "methods_and_checks": ["DFT, for one domain at 0 K, from structures that the learned potential PET-MAD proposed. Each functional has its own relaxations. Against measurements, the static permittivity of stress-free cells in r²SCAN+rVV10 had errors of −31 to +145% (8 values) in HfO2 and its alloys and −11 to +27% (6 values) in ZrO2 and its alloys."], "members": [{"member": "-2%", "r²SCAN+rVV10": 25.6, "r²SCAN": 26.4, "PBEsol": 26.9, "LDA": 25.2}, {"member": "0%", "r²SCAN+rVV10": 25.4, "r²SCAN": 26.1, "PBEsol": 26.7, "LDA": 25.0}, {"member": "2%", "r²SCAN+rVV10": 27.5, "r²SCAN": 28.0, "PBEsol": 28.7, "LDA": 28.6}], "agreement": {"margin": 0.3, "all methods": {"on_each_member's_sign": {"agree": 3, "disagree": 0}, "on_each_pair's_order": {"agree": 2, "disagree": 0, "too_close_to_tell": 1}}, "r²SCAN against r²SCAN+rVV10": {"on_each_member's_sign": {"agree": 3, "disagree": 0}, "on_each_pair's_order": {"agree": 2, "disagree": 0, "too_close_to_tell": 1}, "mean_difference": 0.667, "mean_absolute_difference_as_percent_of_the_mean_size": 2.5, "mean_absolute_difference_in_changes_between_members_as_percent_of_their_mean_size": 14.3}, "PBEsol against r²SCAN+rVV10": {"on_each_member's_sign": {"agree": 3, "disagree": 0}, "on_each_pair's_order": {"agree": 2, "disagree": 0, "too_close_to_tell": 1}, "mean_difference": 1.27, "mean_absolute_difference_as_percent_of_the_mean_size": 4.8, "mean_absolute_difference_in_changes_between_members_as_percent_of_their_mean_size": 4.8}, "LDA against r²SCAN+rVV10": {"on_each_member's_sign": {"agree": 3, "disagree": 0}, "on_each_pair's_order": {"agree": 2, "disagree": 0, "too_close_to_tell": 1}, "mean_difference": 0.1, "mean_absolute_difference_as_percent_of_the_mean_size": 2.4, "mean_absolute_difference_in_changes_between_members_as_percent_of_their_mean_size": 71.4}}}, {"quantity": "the polar phase's e33, in C/m²", "methods_and_checks": ["DFT, for one domain at 0 K, from structures that the learned potential PET-MAD proposed. Each functional has its own relaxations. Signs are for an axis along the polarisation, as counted from the fluorite structure. This quantity wasn't checked against measurements in HfO2 or ZrO2."], "members": [{"member": "-2%", "r²SCAN+rVV10": -2.2, "r²SCAN": -1.88, "PBEsol": -2.07, "LDA": -2.52}, {"member": "0%", "r²SCAN+rVV10": -1.55, "r²SCAN": -1.35, "PBEsol": -1.45, "LDA": -1.7}, {"member": "2%", "r²SCAN+rVV10": -1.3, "r²SCAN": -1.26, "PBEsol": -1.23, "LDA": -1.23}], "agreement": {"margin": 0.015, "all methods": {"on_each_member's_sign": {"agree": 3, "disagree": 0}, "on_each_pair's_order": {"agree": 3, "disagree": 0}}, "r²SCAN against r²SCAN+rVV10": {"on_each_member's_sign": {"agree": 3, "disagree": 0}, "on_each_pair's_order": {"agree": 3, "disagree": 0}, "mean_difference": 0.187, "mean_absolute_difference_as_percent_of_the_mean_size": 11.1, "mean_absolute_difference_in_changes_between_members_as_percent_of_their_mean_size": 31.1}, "PBEsol against r²SCAN+rVV10": {"on_each_member's_sign": {"agree": 3, "disagree": 0}, "on_each_pair's_order": {"agree": 3, "disagree": 0}, "mean_difference": 0.1, "mean_absolute_difference_as_percent_of_the_mean_size": 5.9, "mean_absolute_difference_in_changes_between_members_as_percent_of_their_mean_size": 6.7}, "LDA against r²SCAN+rVV10": {"on_each_member's_sign": {"agree": 3, "disagree": 0}, "on_each_pair's_order": {"agree": 3, "disagree": 0}, "mean_difference": -0.133, "mean_absolute_difference_as_percent_of_the_mean_size": 10.7, "mean_absolute_difference_in_changes_between_members_as_percent_of_their_mean_size": 43.3}}}, {"quantity": "the polar phase's d33 with its plane clamped, in pm/V", "methods_and_checks": ["DFT, for one domain at 0 K, from structures that the learned potential PET-MAD proposed. Each functional has its own relaxations. Signs are for an axis along the polarisation, as counted from the fluorite structure. This quantity wasn't checked against measurements in HfO2 or ZrO2."], "members": [{"member": "-2%", "r²SCAN+rVV10": -4.08, "r²SCAN": -4.33, "PBEsol": -3.99, "LDA": -3.73}, {"member": "0%", "r²SCAN+rVV10": -2.2, "r²SCAN": -2.45, "PBEsol": -2.04, "LDA": -1.63}, {"member": "2%", "r²SCAN+rVV10": 1.01, "r²SCAN": 0.41, "PBEsol": 1.16, "LDA": 3.88}], "agreement": {"margin": 0.05, "all methods": {"on_each_member's_sign": {"agree": 3, "disagree": 0}, "on_each_pair's_order": {"agree": 3, "disagree": 0}}, "r²SCAN against r²SCAN+rVV10": {"on_each_member's_sign": {"agree": 3, "disagree": 0}, "on_each_pair's_order": {"agree": 3, "disagree": 0}, "mean_difference": -0.367, "mean_absolute_difference_as_percent_of_the_mean_size": 15.1, "mean_absolute_difference_in_changes_between_members_as_percent_of_their_mean_size": 6.9}, "PBEsol against r²SCAN+rVV10": {"on_each_member's_sign": {"agree": 3, "disagree": 0}, "on_each_pair's_order": {"agree": 3, "disagree": 0}, "mean_difference": 0.133, "mean_absolute_difference_as_percent_of_the_mean_size": 5.5, "mean_absolute_difference_in_changes_between_members_as_percent_of_their_mean_size": 1.4}, "LDA against r²SCAN+rVV10": {"on_each_member's_sign": {"agree": 3, "disagree": 0}, "on_each_pair's_order": {"agree": 3, "disagree": 0}, "mean_difference": 1.26, "mean_absolute_difference_as_percent_of_the_mean_size": 52.0, "mean_absolute_difference_in_changes_between_members_as_percent_of_their_mean_size": 49.5}}}, {"quantity": "the tetragonal phase's static permittivity normal to the film, with its fourfold axis at about 55° to the film's normal", "methods_and_checks": ["DFT, for one domain at 0 K, from structures that the learned potential PET-MAD proposed. Each functional has its own relaxations. Against measurements, the static permittivity of stress-free cells in r²SCAN+rVV10 had errors of −31 to +145% (8 values) in HfO2 and its alloys and −11 to +27% (6 values) in ZrO2 and its alloys."], "members": [{"member": "-2%", "r²SCAN+rVV10": 57.5, "r²SCAN": 59.1, "PBEsol": 59.9, "LDA": 47.5}, {"member": "0%", "r²SCAN+rVV10": 45.8, "r²SCAN": 51.3, "PBEsol": 48.6, "LDA": 38.6}, {"member": "2%", "note": "In every method the tetragonal cell has distorted with the cell's own period, and only 22 to 66% of the Hf and Zr that could have eight bonds keep them. That can halve its permittivity.", "r²SCAN+rVV10": 30.0, "r²SCAN": 30.3, "PBEsol": 30.6, "LDA": 31.1}], "agreement": {"margin": 0.5, "all methods": {"on_each_member's_sign": {"agree": 3, "disagree": 0}, "on_each_pair's_order": {"agree": 3, "disagree": 0}}, "r²SCAN against r²SCAN+rVV10": {"on_each_member's_sign": {"agree": 3, "disagree": 0}, "on_each_pair's_order": {"agree": 3, "disagree": 0}, "mean_difference": 2.47, "mean_absolute_difference_as_percent_of_the_mean_size": 5.6, "mean_absolute_difference_in_changes_between_members_as_percent_of_their_mean_size": 18.9}, "PBEsol against r²SCAN+rVV10": {"on_each_member's_sign": {"agree": 3, "disagree": 0}, "on_each_pair's_order": {"agree": 3, "disagree": 0}, "mean_difference": 1.93, "mean_absolute_difference_as_percent_of_the_mean_size": 4.4, "mean_absolute_difference_in_changes_between_members_as_percent_of_their_mean_size": 8.0}, "LDA against r²SCAN+rVV10": {"on_each_member's_sign": {"agree": 3, "disagree": 0}, "on_each_pair's_order": {"agree": 3, "disagree": 0}, "mean_difference": -5.37, "mean_absolute_difference_as_percent_of_the_mean_size": 13.7, "mean_absolute_difference_in_changes_between_members_as_percent_of_their_mean_size": 40.4}}}]}